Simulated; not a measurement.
{"formula": "CsPdP2O7", "space_group": "C2", "property": "refractive index and optical absorption", "method": {"name": "r²SCAN by independent particles, moved to HSE06's gap, without excitons, local fields, phonons or spin–orbit coupling", "program": "dft", "known_error": "We have no test on magnets, and in our tests on 54 other crystals with direct gaps over 1.2 eV, it missed the refractive index measured below the gap by 3% on average."}, "notes": ["The onsets share the error of HSE06's gap. In our one test on a magnet of a 4d or 5d metal HSE06's gap was about 2 eV wider than the measured one, and in 44 magnetic insulators of 3d metals it missed by 0.7 eV on average.", "The remaining notes are on the crystal's structure and ground state.", "r²SCAN can choose the wrong magnetic order, or give one to a crystal that really has none."], "caution": "Some of these results are doubtful; see the notes after them.", "values": {"refractive_index_at_long_wavelengths": 1.75, "electronic_permittivity": 3.05, "refractive_index_at_589_nm": 1.85, "refractive_index_at_589_nm_by_polarisation": {"at 5° from c": 1.64, "along b": 1.94, "nearly perpendicular to the bc plane": 1.96}, "birefringence_at_long_wavelengths": 0.207, "birefringence_at_589_nm": 0.314, "abbe_number": null, "onset_of_direct_absorption_at_1_per_μm_eV": 2.48, "onset_above_band_gap_eV": 0.06, "onset_of_direct_absorption_at_10_per_μm_eV": 2.55, "direct_absorption_at_589_nm_per_μm": 0, "efficiency_of_an_ideal_solar_cell_0.5_μm_thick_by_direct_absorption_percent": 8.0}, "structure": {"cell": {"a": 7.245, "b": 8.639, "c": 6.285, "beta": 89.95}, "sites": [["Cs", "2a", 0, 0, 0], ["Pd", "2b", 0, 0.6474, 0.5], ["P", "4c", 0.1932, 0.3217, 0.5747], ["O", "2b", 0, 0.2481, 0.5], ["O", "4c", 0.1566, 0.4872, 0.648], ["O", "4c", 0.173, 0.8122, 0.6165], ["O", "4c", 0.2311, 0.7203, 0.2504]], "relaxed_in": "r²SCAN", "starting_structure": "a calculated one from the Open Quantum Materials Database"}, "ground_state": {"method": "r²SCAN", "program": "dft", "energy_above_hull_meV_per_atom": 28, "magnetic_order": "antiferromagnetic"}, "notes_on_the_results": {"notes": ["Every transition is moved up by 1.31 eV, which makes the least direct gap 2.48 eV, as in HSE06. The band gap in HSE06 is 2.41 eV, and without phonons nothing is absorbed between the two.", "The transition across r²SCAN's least direct gap is forbidden or nearly so: its Kane energy 2|p|²/m is under 0.01 eV. No transition at that point up to 3.0 eV higher has a mean Kane energy of 1 eV. But absorption is strong just above that gap, so the transition across the least direct gap doesn't describe the edge.", "Some polarisation reaches 1 per μm at 2.48 eV, but from 2.69 to 2.99 eV none does, and only at 3.36 eV do they all. The first polarisation lies nearly perpendicular to the bc plane and the last at 27° from c, 67° apart. In between, the strongest absorption falls back to 0.00 per μm, at 2.83 eV.", "Up to 9 eV, the mean ε₂, smoothed by 0.1 eV, has 6 peaks, of which the lowest in energy and the most prominent are 0.77 at 2.6 eV, 1.7 at 3.4 eV, 2.8 at 4.1 eV and 2.3 at 4.9 eV.", "The mean index rises by 0.1935 from 656 to 486 nm, for an Abbe number of 4.4, which doesn't count, since the crystal absorbs at or near those wavelengths.", "Sunlight (AM1.5G) offers 7.3 mA/cm² above the band gap of 2.41 eV, of which a film 500 nm thick on a mirror, with no reflection at its front, absorbs 4.1 by direct transitions. With only the radiative loss of a perfect absorber with that gap, a film's efficiency would be 8.0%. That is as uncertain as the absorption near the edge.", "The shift exceeds the gap that it corrects, so the strength of the absorption near the edge is uncertain. Where that absorption is strong, the index is uncertain too, even at long wavelengths. In a magnet one shift for all transitions is crude, and those within an ion's own shell, which colour many such crystals, are missing.", "A weaker band lies below the main absorption, and the onset at 1 per μm may be either's.", "The remaining notes are on the crystal's structure and ground state.", "Without a U, the gap in r²SCAN of a compound with moments on an open d shell can be several times too narrow."]}, "run_times": {"this_property": ["HSE06 single point with band energies (22 atoms, 24 k-points, bands at 4 k-points, spin-polarised): 52 s on 16 vCPUs (Intel Xeon).", "r²SCAN single point with independent-particle optics (22 atoms, 96 k-points, 48-point k-mesh for the optics, 167 bands, k·p interpolation between the k-points, spin-polarised): 77 s on 16 vCPUs (Intel Xeon).", "r²SCAN single point with independent-particle optics (22 atoms, 96 k-points, 1 k-point for the optics, 40 empty bands, spin-polarised): 43 s on 16 vCPUs (Intel Xeon).", "Together these used 46 vCPU-minutes."]}}